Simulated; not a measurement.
{"property": "binding of a point defect to a dislocation", "host": "GaSb", "host_structure": "zinc-blende", "dislocation": "90° Shockley partial", "burgers_vector": "1/6⟨112⟩, 2.50 Å long", "line": "⟨110⟩", "glide_plane": "{111}", "core": "Ga core", "form": "glide set, with the double-period reconstruction", "defect": "Ti in place of Ga", "series": ["Substitutes for Ga, and its vacancy, at the 90° Shockley partial (Ga core; double period) in GaSb, by defect", "Ti in place of Ga at the dislocations of GaSb, by dislocation"], "definition": "The defect's energy in the perfect crystal less that at its best place found at the core, each over the same cell without it, so that a positive value means attraction. The defect is defined by the atoms added and removed, and may take any shape. The main value has the Fermi level at the middle of each method's own gap, and on each side the charge that HSE06 makes stable there, among those found. The cores' own bands keep their filling.", "cell": "A periodic cell of 576 atoms, 17.3 Å long along the line, has two straight dislocations of opposite sign, joined by a ribbon of intrinsic stacking fault. Each lies 21 Å from the nearest other, and the cell was strained to cancel its mean stress, except along the line. The two cores are chemically unlike, and can carry opposite charges, which shifts each one's electrostatic potential. One dislocation takes the defect.", "method": "Plane-wave PAW DFT in our DFT code, at 0 K, with no vibrations or spin–orbit coupling. Every run has a cutoff of 330 eV (the middle of its fade, and below the program's default for many elements), with our DFT code's larger frozen core for Sb, and Gaussian smearing of 0.01 eV. r²SCAN relaxed the structures, at its own lattice. The values in HSE06 and a dielectric-dependent r²SCAN hybrid (6.4% exact exchange, which is 1/ε∞ in r²SCAN) are single points on those. Each supercell's energy follows our DFT code's search for lower electronic states, magnetic ones included. The exceptions are these runs, which lacked the memory for it, and began from r²SCAN's moments, or had no spin where it had none: HSE06 in the perfect crystal, at the charge +1 and 0. Of those, each open shell was also run with its total moment 2 μB higher, and where possible lower, and takes the lowest energy. The reference is a perfect supercell of 576 atoms with the same length along the line. Forces are under 0.02 eV/Å, at the k-point (¼, ¼, ¼). Charged cells have Kumagai and Oba's correction, with r²SCAN's static permittivity (a mean of 16.8), and the two cells are aligned by the potential at the atoms farthest from the cores. A charge counts only where our own test finds its carriers bound to the defect, and not spread through the cell or along a core. A carrier that only a hybrid's own relaxation would trap is missed.", "search": "At the core the learned potential PET-MAD made 64 relaxations, from unlike sites and from random leaps. At each charge of the main search another learned potential relaxed 44 starts. DFT relaxed 12 structures: the lowest of those and some sites picked for their strain or bonding, and at other charges its own lowest, and some for their likeness to the crystal's best. The perfect crystal was searched likewise, with 6 in DFT.", "known_errors": "This kind of calculation missed its small check against measurements. In Si, r²SCAN binds neutral O 44% and neutral B 90% more strongly than measured, and neutral Au 53% more weakly, though measurements average over sites. A weaker check of sites, mostly against images of nitride alloys, passed with 9 of 10: in eight cases in GaN, AlN and diamond (four from one experiment) r²SCAN puts the solute on the observed side of the core, as its size alone would, and in GaN it picks the dislocation that gathers more Al, but not the one that gathers more Mg. Binding energies in other hosts, and the charge levels, are unchecked. In 15 repeats, a cell with 1.8 times the atoms changed r²SCAN's binding by 0.025 eV (3%) on average, and by up to 0.08 eV (20%) for a charged dopant in GaAs. In 5, a longer line changed it by 0.016 eV (1%) on average. In 29 random cases, two searches from different seeds, one twice as wide and neither with exchanges of atoms, gave main values within 0.05 eV in 25. For a vacancy and an interstitial in SiC they differed by 0.6 and 0.7 eV (19 and 66%). In 6 cases the energy at some charge differed by over 0.1 eV, so the other charges and the levels are less sure. On 67 bindings in 14 semiconductors, r²SCAN in VASP differed by 0.024 eV (2%) on average, and at most by 0.18 eV (43%), for Cu in InP. That leaves out five in which VASP ended in another spin state, and those in which it gave no value. In 58 tests of r²SCAN, PBEsol and RPBE on small cells, these settings gave forces within 0.5% of those at 600 eV with the default cores.", "doubts": ["Some of these results are doubtful; see the notes after them."], "charge": {"at_the_core": 0, "in_the_perfect_crystal": 0}, "binding_energy_eV": {"r²SCAN": 0.46, "HSE06": 0.46, "dielectric-dependent r²SCAN hybrid": 0.47}, "agreement": "All find attraction. They span 0.01 eV, or 2% of their mean size.", "by_charge": {"+1": {"r²SCAN at the core": "not calculated", "r²SCAN in the perfect crystal": "4 Sb at 2.69 Å, 0.0 μB"}, "0": {"r²SCAN at the core": "4 Sb at 2.71–2.80 Å, 1.0 μB", "r²SCAN in the perfect crystal": "4 Sb at 2.72 Å, 1.0 μB", "binding_eV": {"r²SCAN": 0.46, "HSE06": 0.46}}, "−1": {"r²SCAN at the core": "4 Sb at 2.73–2.79 Å, 2.0 μB, but not stable while the clean core is neutral, so the core itself may hold these carriers", "r²SCAN in the perfect crystal": "4 Sb at 2.73 Å, 2.0 μB"}}, "charge_levels": {"about": "Transitions between the charges that count, in eV above the perfect crystal's valence edge, so with no shallow, hydrogen-like ones. HSE06 has only the charges that r²SCAN makes stable, or nearly so, in or near its gap, at the core or in the crystal. The core's are given only within the window in which the clean core stays neutral, as judged by the clean array's bands and by opening a bond to trap two carriers.", "r²SCAN": {"crystal's_gap": 0.42, "in_the_perfect_crystal": {"0/−1": 0.39}, "window": [0.07, 0.37], "at_the_core": "none found", "binding_eV_with_the_Fermi_level_at_the_window's_ends": [0.46, 0.46]}, "HSE06": {"crystal's_gap": 0.78, "in_the_perfect_crystal": {"0/−1": 0.5}, "window": [0.1, 0.68], "at_the_core": "none found", "binding_eV_with_the_Fermi_level_at_the_window's_ends": [0.46, 0.28]}}, "by_place": {"about": "r²SCAN's binding at each unlike place that it relaxed, with the charge 0 there and in the perfect crystal.", "columns": ["x from the core's middle (Å)", "y", "the clean site's volume (% over the crystal's)", "nearest atoms", "binding (eV)"], "rows": [[-0.1, -3.2, 6.4, "4 Sb at 2.71–2.80 Å", 0.46], [0.0, -3.2, 5.2, "4 Sb at 2.71–2.83 Å", 0.35], [-1.3, 0.4, -4.4, "1 Ga + 4 Sb at 2.55–3.18 Å", 0.21], [3.8, -3.3, 3.5, "4 Sb at 2.73–2.79 Å", 0.16], [10.0, -10.5, 0.1, "4 Sb at 2.72 Å", 0.0, "between the dislocations"], [2.3, 3.5, -5.5, "4 Sb at 2.67–2.74 Å", -0.1]]}, "structures_in_r²SCAN": {"about": "Of the main states. Atoms are given in Å from the guest, with z along the line, and at the core y normal to {111}. The crystal's nearest neighbours are 2.66 Å apart. A Löwdin charge depends on its basis, and suits only a comparison of the two places.", "clean_core": {"period_ang": 8.67, "in_8.67_ang_of_line": {"rings_of_3_4_5_or_7_atoms": {"5": 4, "7": 8}, "atoms_without_their_four_usual_neighbours": {"Ga bonded to 1 Ga and 3 Sb": 4}}, "shortest_and_longest_bonds_ang": {"Ga–Sb": [2.61, 2.79], "Ga–Ga": [2.49, 2.5]}, "least_and_greatest_bond_angle_deg": [91, 135]}, "at_the_core": {"ang_from_the_core's_middle": 3.2, "side": "away from the extra half-plane (stretched)", "clean_site's_Voronoi_volume_percent_over_the_crystal's": 6.4, "clean_site's_neighbours": {"Sb": 4}, "electron's_potential_energy_at_the_clean_site_over_the_far_atoms'_eV": 0.1, "nearest_atoms": "4 Sb at 2.71–2.80 Å", "ang_off_its_site": 0.17, "host_atoms_that_moved_over_0.3_bonds": 0, "Lowdin_charge_e": 0.84, "moment_added_to_the_cell_muB": 1.0, "guest's_Hirshfeld_moment_muB": 1.08, "atoms": ["Ti 0.00 0.00 0.00", "Sb -0.91 2.51 -0.44", "Sb 1.48 -0.98 -2.12", "Sb -2.58 -0.99 0.09", "Sb 1.51 -1.03 2.12", "Ga 0.81 3.47 1.38", "Ga 0.29 -0.12 4.30", "Ga 0.29 -0.10 -4.36", "Ga -3.91 -0.16 -2.08", "Ga -2.48 -3.67 0.09", "Ga 1.38 -3.67 -2.11", "Ga -3.87 -0.13 2.29", "Ga 1.40 -3.70 2.20", "Ga 4.05 -0.15 -2.08", "Ga 4.10 -0.19 2.25", "Ga -0.79 3.57 -2.95", "Ga 3.11 3.52 0.38", "Sb 0.86 2.48 3.94", "Ga -3.32 3.42 0.14"]}, "in_the_perfect_crystal": {"nearest_atoms": "4 Sb at 2.72 Å", "ang_off_its_site": 0.0, "host_atoms_that_moved_over_0.3_bonds": 0, "Lowdin_charge_e": 0.83, "moment_added_to_the_cell_muB": 1.0, "guest's_Hirshfeld_moment_muB": 0.98, "relaxation_volume_from_the_cell's_pressure_ang3": 7.5, "atoms": ["Ti 0.00 0.00 0.00", "Sb -0.02 2.72 0.00", "Sb 1.29 -0.92 -2.21", "Sb 1.29 -0.92 2.21", "Sb -2.57 -0.89 0.00", "Ga 0.00 0.00 4.35", "Ga 2.51 3.55 0.00", "Ga 0.00 0.00 -4.35", "Ga -2.51 -3.55 0.00", "Ga -1.27 3.57 2.18", "Ga 3.79 -0.01 -2.19", "Ga -3.79 0.00 2.18", "Ga 3.79 -0.01 2.19", "Ga -1.27 3.57 -2.18", "Ga 1.27 -3.57 2.19", "Ga 1.27 -3.57 -2.19", "Ga -3.79 0.00 -2.18"]}}, "notes_on_the_results": {"doubts": ["Our DFT code warned of gap_may_close in HSE06 and the dielectric-dependent r²SCAN hybrid."]}, "run_times": ["r²SCAN relaxation of the host alone in the dipole's cell, with a search for lower electronic states, in our DFT code (576 atoms): 64 s on one H100.", "a search of a defect's sites and shapes, with the learned potential PET-MAD, 2 runs (576 atoms): 170 to 212 s each on 16 vCPUs (AMD EPYC, Intel Xeon).", "r²SCAN relaxation of the defect in the dipole's cell, with a search for lower electronic states, in our DFT code, 12 runs (576 atoms): 140 to 230 s each on one H100.", "relaxations with a learned potential, and not DFT, 5 runs (576 atoms): 4 to 9 s each on one shared H100.", "HSE06 single point of the defect in the dipole's cell, with a search for lower electronic states, in our DFT code, 2 runs (576 atoms): 306 to 373 s each on one H100.", "HSE06 single point of the host alone in the dipole's cell, with a search for lower electronic states, in our DFT code (576 atoms): 132 s on one H100.", "r²SCAN relaxation of carriers that the clean core traps, in the dipole's cell, with a search for lower electronic states, in our DFT code, 2 runs (576 atoms): 65 to 146 s each on one H100.", "HSE06 single point of carriers that the clean core traps, in the dipole's cell, with a search for lower electronic states, in our DFT code (576 atoms): 147 s on one H100.", "dielectric-dependent r²SCAN hybrid single point of the defect in the dipole's cell, with a search for lower electronic states, in our DFT code (576 atoms): 366 s on one H100.", "dielectric-dependent r²SCAN hybrid single point of the host alone in the dipole's cell, with a search for lower electronic states, in our DFT code (576 atoms): 180 s on one H100.", "r²SCAN relaxation of the host alone in the perfect supercell, with a search for lower electronic states, in our DFT code (576 atoms): 57 s on one H100.", "r²SCAN relaxation of the defect in the perfect supercell, with a search for lower electronic states, in our DFT code, 6 runs (576 atoms): 127 to 769 s each on one H100.", "HSE06 single point of the defect in the perfect supercell, with a search for lower electronic states, in our DFT code, which lacked memory, which ended unfinished, 2 runs: 2,020 to 3,289 s each on 32 vCPUs (AMD EPYC).", "HSE06 single point of the defect in the perfect supercell, with no search for lower electronic states, in our DFT code, 2 runs (576 atoms): 38 to 203 s each on one H100.", "HSE06 single point of the defect in the perfect supercell, at another total spin and with no search for lower electronic states, in our DFT code, 2 runs (576 atoms): 79 to 176 s each on one H100.", "HSE06 single point of the host alone in the perfect supercell, with a search for lower electronic states, in our DFT code (576 atoms): 136 s on one H100.", "HSE06 single point of the defect in the perfect supercell, with a search for lower electronic states, in our DFT code (576 atoms): 196 s on one H100.", "dielectric-dependent r²SCAN hybrid single point of the defect in the perfect supercell, with a search for lower electronic states, in our DFT code (576 atoms): 571 s on one H100.", "dielectric-dependent r²SCAN hybrid single point of the host alone in the perfect supercell, with a search for lower electronic states, in our DFT code (576 atoms): 161 s on one H100."]}